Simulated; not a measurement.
{"formula": "Ca3Ag9Ga2", "space_group": "Immm", "property": "Bader charges", "method": {"name": "r²SCAN, with Bader's analysis of the density", "program": "our DFT code", "known_error": "In our tests on over 100 crystals, our DFT code's and VASP's mean charges of an element differed by 0.01 e in the median, and by about 0.3 e at most, in perchlorates, where our DFT code's match a calculation with all the electrons."}, "notes": ["Sites are numbered by element in the order of the structure's list, and are given only where an element's atoms differ by 0.05 e or more.", "A Bader charge is not an oxidation state: in a salt it's usually smaller, and in an alloy it also counts how the atoms share the space.", "Our own script averages the atoms' charges, and gives any maximum of the density on a bond between two like atoms of a non-metal or metalloid to those atoms.", "Electrons between the atoms, as in an electride, count as an atom's unless the density has a maximum there."], "structure": {"cell": {"a": 4.527, "b": 10.046, "c": 12.936}, "sites": [["Ca", "2a", 0, 0, 0], ["Ca", "4i", 0, 0, 0.3096], ["Ag", "2d", 0.5, 0, 0.5], ["Ag", "8l", 0, 0.2778, 0.1209], ["Ag", "8l", 0, 0.3634, 0.3282], ["Ga", "4h", 0, 0.2132, 0.5]], "relaxed_in": "r²SCAN", "starting_structure": "a calculated one from the Alexandria database"}, "values": {"mean_charges_e": {"Ca": 1.44, "Ag": -0.47, "Ga": -0.02}, "charges_of_unlike_sites_e": {"Ag1": -0.36, "Ag2": -0.42, "Ag3": -0.56}, "mean_basin_volumes_Å3": {"Ca": 14.8, "Ag": 23.5, "Ga": 19.3}}, "ground_state": {"method": "r²SCAN", "program": "our DFT code", "energy_above_hull_meV_per_atom": 70, "magnetic_order": "none"}, "run_times": {"this_property": ["Our DFT code, r²SCAN single point with Bader charges (14 atoms, 288 k-points): 16 s on 16 vCPUs (Intel Xeon)."]}}